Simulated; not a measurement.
{"formula": "Bi12TiO20", "space_group": "I23", "property": "relaxed structure and ground state", "method": {"name": "PBE", "program": "dft", "in_general": "The crystal is relaxed with density functional theory in a plane-wave PAW code, using PBE, a GGA functional, with spin. DFT starts from a learned potential's guess (PET-MAD or PET-OMat) where that lies near the starting structure, and from the starting structure too where the guess goes far. A few collinear magnetic orders are tried wherever a moment survives, and the relaxation keeps the starting symmetry unless such an order lowers it. All this is at 0 K, for perfectly ordered crystals, without zero-point energy, spin–orbit coupling, a Hubbard U or long-range dispersion forces.", "caveats": ["Spin–orbit coupling, which is left out, may narrow this gap. In our tests on 266 insulators with bismuth, pooled over methods from PBE and r²SCAN to hybrids and G₀W₀, it took 0.45 eV off the gap in the median, and up to 1.7."]}, "values": {"volume_Å3_per_atom": 16.82, "density_g_per_cm3": 8.6, "formation_energy_eV_per_atom": -1.367, "band_gap_eV": 2.44, "least_direct_gap_eV": 2.8, "magnetic_order": "none"}, "structure": {"cell": {"a": 10.354}, "sites": [["Bi", "24f", 0.0161, 0.1781, 0.3181], ["Ti", "2a", 0, 0, 0], ["O", "8c", 0.1937, 0.1937, 0.1937], ["O", "8c", 0.3973, 0.3973, 0.3973], ["O", "24f", 0.0113, 0.3681, 0.7462]], "relaxed_in": "PBE", "starting_structure": "a calculated one from the Materials Project", "before_relaxation": {"space_group": "I23", "cell": {"a": 10.18}, "sites": [["Bi", "24f", 0.0148, 0.1766, 0.3195], ["Ti", "2a", 0, 0, 0], ["O", "8c", 0.1941, 0.1941, 0.1941], ["O", "8c", 0.3961, 0.3961, 0.3961], ["O", "24f", 0.0114, 0.3679, 0.7515]]}}, "notes_on_the_results": {"notes": ["Relaxed Bi₁₂TiO₂₀: space group I23, 33 atoms in the primitive cell, 16.82 Å³ per atom, 8.60 g/cm³", "Neighbours: Bi has 5 O (3 at 2.10 to 2.25 and 2 at 2.62 to 2.66 Å) [1 more O at 3.19 Å]. Ti has 4 O at 1.84 Å [TiO₄ tetrahedron]. O1 has 3 Bi at 2.25 Å. O2 has 1 Ti at 1.84 Å and 3 Bi at 2.66 Å. O3 has 3 Bi (1 at 2.10, 1 at 2.25 and 1 at 2.62 Å, the nearest two 120° apart). The shortest Bi–Bi distance is 3.70 Å and Bi–Ti 3.78 Å.", "Formation energy: −1.367 eV per atom, from rhombohedral Bi (space group R-3m), hcp Ti (space group P6_3/mmc) and O₂ molecules.", "Magnetism: no moments survive from a start with parallel spins.", "Band gap (PBE): 2.44 eV, indirect, from Γ to H. The least direct gap is 2.80 eV, at a point near k = (0.6, 0, 0). Spin–orbit coupling, which is left out, may narrow this gap. In our tests on 266 insulators with bismuth, pooled over methods from PBE and r²SCAN to hybrids and G₀W₀, it took 0.45 eV off the gap in the median, and up to 1.7. Here k is in the reciprocal axes of the conventional cell."]}, "run_times": {"this_calculation": ["The learned potential PET-MAD, first guess at the structure, which DFT may not use (33 atoms): 13 s on 4 vCPUs (AMD EPYC).", "PBE single point (33 atoms, 3×3×3 k-mesh, spin-polarised): 34 s on 4 vCPUs (AMD EPYC).", "PBE relaxation (33 atoms, 3×3×3 k-mesh, 11 steps): 2.8 min on 4 vCPUs (AMD EPYC).", "PBE relaxation (33 atoms, 5×5×5 k-mesh, 2 steps): 17 s on 16 vCPUs (AMD EPYC).", "PBE single point with band energies, 2 runs (33 atoms, 3×3×3 k-mesh): 16 s (bands at 25 k-points) and 25 s (bands at 37 k-points) on 16 vCPUs (AMD EPYC).", "Together these used 30 vCPU-minutes."]}}